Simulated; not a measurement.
{"formula": "Mn2Rh5SiB2", "space_group": "P4/mbm", "property": "relaxed structure and formation energy", "method": {"name": "r²SCAN", "program": "dft", "known_error": "On magnetic metals in our tests, it missed measured formation enthalpies by 0.08 eV per atom and volumes by 2% on average. Its competing phases and elements may have used any of our builds. Put on one zero, their energies agreed within 0.13 meV per atom in nine of ten, but about one magnetic run in fifty ended in another state."}, "notes": ["A learned potential took the relaxation's first steps, and DFT finished it. No distortion of lower symmetry was looked for, except any that an order of spins or orbitals brings, so the crystal may be unstable against one.", "The hull is built from a list of measured and predicted phases of these elements, in the same method. Most of those were relaxed by a learned potential and then loosely by DFT, which in a few left the potential's cell as it was.", "In our tests the cohesive energies of 22 transition metals missed by 0.4 eV per atom on average, and a compound carries its elements' errors in proportion.", "A label such as Rh1 counts that element's sites, in the structure's order.", "Our list of phases has no other structure of this formula, so none was compared.", "r²SCAN can give a metal moments that are too large, or that the real one lacks, and can choose the wrong order."], "caution": "Some of these results are doubtful; see the notes after them.", "values": {"formation_energy_eV_per_atom": -0.657, "energy_above_hull_meV_per_atom": 0, "cohesive_energy_eV_per_atom": 5.73, "band_gap_eV": 0.0, "states_at_fermi_level_per_eV_per_atom": 0.19, "unenhanced_sommerfeld_coefficient_mJ_per_K2_per_mol_of_atoms": 0.44, "density_g_per_cm3": 9.17, "volume_Å3_per_atom": 12.2, "magnetic_order": "antiferromagnetic", "kind_of_order_is_decided_in_this_method": true, "net_moment_μB_per_formula_unit": 0.0, "dimensions_of_bonding": 3, "is_polar": false, "nearest_neighbours_Å": {"Rh–B": 2.15, "Rh–Si": 2.49, "Mn–B": 2.59}, "neighbours": {"Mn": "3 B (1 at 2.59 and 2 at 2.82 Å), 10 Rh (2 at 2.70, 4 at 2.76 and 4 at 2.89 Å) and 2 Mn at 2.86 Å", "Rh1": "4 B at 2.18 Å, 4 Mn at 2.70 Å and 6 Rh (4 at 2.77 and 2 at 2.86 Å)", "Rh2": "2 B at 2.15 Å (83° apart), 2 Si at 2.49 Å, 4 Mn (2 at 2.76 and 2 at 2.89 Å) and 6 Rh at 2.77 to 2.88 Å", "Si": "8 Rh at 2.49 Å and 2 Si at 2.86 Å", "B": "6 Rh (4 at 2.15 and 2 at 2.18 Å) and 3 Mn (1 at 2.59 and 2 at 2.82 Å)"}, "shortest_distances_of_other_pairs_Å": {"Mn–Si": 3.41}, "lowest_mixture_of_other_formulas": [{"formula": "Mn2Rh3Si", "space_group": "Cmmm", "share_of_atoms": 0.6, "formation_energy_eV_per_atom": -0.672, "structure_is_from": "Alexandria"}, {"formula": "RhB", "space_group": "P6_3/mmc", "share_of_atoms": 0.4, "formation_energy_eV_per_atom": -0.435, "structure_is_from": "the Materials Project"}], "energy_above_that_mixture_meV_per_atom": -79}, "structure": {"cell": {"a": 9.231, "c": 2.864}, "sites": [["Mn", "4g", 0.1756, 0.6756, 0], ["Rh", "2c", 0, 0.5, 0.5], ["Rh", "8j", 0.0711, 0.2088, 0.5], ["Si", "2a", 0, 0, 0], ["B", "4g", 0.3738, 0.8738, 0]], "relaxed_in": "r²SCAN", "before_relaxation": {"source": "a guess, made by putting other elements into another crystal's structure, and relaxing or resizing it with learned potentials", "space_group": "P4/mbm", "cell": {"a": 9.216, "c": 2.881}, "sites": [["Mn", "4g", 0.176, 0.676, 0], ["Rh", "2c", 0, 0.5, 0.5], ["Rh", "8j", 0.0704, 0.2097, 0.5], ["Si", "2a", 0, 0, 0], ["B", "4g", 0.3741, 0.8741, 0]]}}, "notes_on_the_results": {"notes": ["The states at the Fermi level are averaged over about 0.1 eV. Its bands overlap so little that this average may be what gives it most of them, so they and the Sommerfeld coefficient are only rough.", "The formation energy is relative to antiferromagnetic δ-Mn (lower in r²SCAN than its usual form), fcc Rh, diamond Si and α-rhombohedral B.", "The relaxed crystal is itself among the listed phases, one built by analogy with a form of Mn₂Co₅SiB₂.", "It has no gap, as the valence and conduction bands overlap, by at least 0.18 eV."]}, "run_times": {"relaxation_and_ground_state": ["The learned potential PET-OMat, first guess at the structure, which DFT may not use (20 atoms): 8 s on 4 vCPUs (Intel Xeon).", "r²SCAN single point (20 atoms, 40 k-points, spin-polarised): 26 s on 4 vCPUs (Intel Xeon).", "r²SCAN single point, 16 runs (spin-polarised): from 7 s (20 atoms, 180 k-points, light settings) to 54 s (40 atoms, 160 k-points, light settings) on 16 vCPUs, summing to 6.2 min.", "r²SCAN relaxation, 3 runs (spin-polarised): from 14 s (20 atoms, 144 k-points, 4 steps) to 53 s (40 atoms, 80 k-points, 6 steps) on 16 vCPUs, summing to 1.7 min.", "r²SCAN single point with band energies, 3 runs (40 atoms, 180 k-points, spin-polarised): from 52 s (bands at 39 k-points) to 90 s (bands at 72 k-points) on 16 vCPUs (AMD EPYC), summing to 3.4 min.", "Together these used 3.1 vCPU-hours."]}}